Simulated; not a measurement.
{"formula": "Sr2Mg6Sn3", "space_group": "P-62m", "property": "Bader charges", "method": {"name": "r²SCAN, with Bader's analysis of the density", "program": "our DFT code", "known_error": "In our tests on over 100 crystals, our DFT code's and VASP's mean charges of an element differed by 0.01 e in the median, and by about 0.3 e at most, in perchlorates, where our DFT code's match a calculation with all the electrons."}, "notes": ["Sites are numbered by element in the order of the structure's list, and are given only where an element's atoms differ by 0.05 e or more.", "A Bader charge is not an oxidation state: in a salt it's usually smaller, and in an alloy it also counts how the atoms share the space.", "Our own script averages the atoms' charges, and gives any maximum of the density on a bond between two like atoms of a non-metal or metalloid to those atoms.", "Electrons between the atoms, as in an electride, count as an atom's unless the density has a maximum there.", "The values leave out spin–orbit coupling."], "values": {"mean_charges_e": {"Sr": 1.38, "Mg": 1.21, "Sn": -2.92}, "charges_of_unlike_sites_e": {"Mg1": 1.07, "Mg2": 1.34}, "mean_basin_volumes_Å3": {"Sr": 22.5, "Mg": 11.6, "Sn": 60.2}, "electrons_outside_the_atoms_per_formula_unit": 1.24}, "structure": {"cell": {"a": 8.683, "c": 4.75}, "sites": [["Sr", "2c", "1/3", "2/3", 0], ["Mg", "3f", 0.1978, 0, 0], ["Mg", "3g", 0.7121, 0, 0.5], ["Sn", "3g", 0.3777, 0, 0.5]], "relaxed_in": "r²SCAN", "starting_structure": "a calculated one from the Alexandria database"}, "ground_state": {"method": "r²SCAN", "program": "our DFT code", "energy_above_hull_meV_per_atom": 51, "magnetic_order": "none"}, "notes_on_the_results": {"notes": ["The density has maxima away from the nuclei, whose 1.24 electrons per formula unit belong to no atom.", "The basins leave out 5% of the cell, where the density is under 0.001 electrons per bohr³ or belongs to no atom."]}, "run_times": {"this_property": ["Our DFT code, r²SCAN single point with Bader charges (11 atoms, 396 k-points): 61 s on 4 vCPUs (Intel Xeon)."]}}